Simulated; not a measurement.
{"formula": "Cu2SnTe3", "space_group": "Fdd2", "property": "electric field gradients and quadrupole couplings", "method": {"name": "r²SCAN+rVV10", "program": "dft", "known_error": "In our tests on 74 crystals, 83 quadrupole couplings of various elements lay typically 10% from the measured ones, and within 25% four times in five, though small ones can be far off."}, "notes": ["The gradients are for atoms at rest. Vzz is the tensor's principal value of largest size. A coupling is the size of eQVzz/h, for the isotope's tabulated quadrupole moment Q (Stone, IAEA, INDC(NDS)-0833, 2021). A site's number counts its element's sites in the structure's order.", "Spin–orbit coupling is left out, which can move the gradients at and beside Sn and Te. In our tests it moved some heavy elements' by next to nothing, and Bi's in Bi₂Se₃ by over half.", "The remaining notes are on the crystal's structure and ground state.", "r²SCAN+rVV10 puts Cu's and Ag's filled d levels too high, so such a compound's gap is typically 0.6 to 1.1 eV too narrow, and can close."], "caution": "Some of these results are doubtful; see the notes after them.", "values": {"sites": {"Cu1": {"Vzz_1e21_V_per_m2": 2.66, "asymmetry": 0.9, "Vzz_axis": "along b", "isotope": "63Cu", "quadrupole_coupling_size_MHz": 14.1, "highest_NQR_line_MHz": 7.96}, "Cu2": {"Vzz_1e21_V_per_m2": -0.71, "asymmetry": 0.57, "Vzz_axis": "along c", "isotope": "63Cu", "quadrupole_coupling_size_MHz": 3.76, "highest_NQR_line_MHz": 1.98}, "Cu3": {"Vzz_1e21_V_per_m2": 3.11, "asymmetry": 0.04, "Vzz_axis": "towards a neighbouring Te", "isotope": "63Cu", "quadrupole_coupling_size_MHz": 16.6, "highest_NQR_line_MHz": 8.29}, "Sn": {"Vzz_1e21_V_per_m2": -8.71, "asymmetry": 0.73}, "Te1": {"Vzz_1e21_V_per_m2": 46.3, "asymmetry": 0.09}, "Te2": {"Vzz_1e21_V_per_m2": 46.2, "asymmetry": 0.04}, "Te3": {"Vzz_1e21_V_per_m2": -35.3, "asymmetry": 0.4}}}, "structure": {"cell": {"a": 8.613, "b": 25.82, "c": 12.182}, "sites": [["Cu", "8a", 0, 0, 0], ["Cu", "8a", 0, 0, 0.4945], ["Cu", "16b", 0.0095, 0.1666, 0.4913], ["Sn", "16b", 0.0148, 0.3299, 0.4929], ["Te", "16b", 0.0019, 0.2567, 0.8587], ["Te", "16b", 0.0197, 0.417, 0.8814], ["Te", "16b", 0.0174, 0.0775, 0.8664]], "relaxed_in": "r²SCAN+rVV10", "starting_structure": "a calculated one from the Materials Project"}, "ground_state": {"method": "r²SCAN+rVV10", "program": "dft", "energy_above_hull_meV_per_atom": 20, "magnetic_order": "none"}, "notes_on_the_results": {"notes": ["By Löwdin's projections, Cu1's d orbitals hold 9.82 electrons, and dxy + dx²−y² − (dxz + dyz)/2 − dz² is +0.01, with z along the axis of Vzz; Cu2's d orbitals hold 9.82 electrons, and dxy + dx²−y² − (dxz + dyz)/2 − dz² is −0.02, with z along the axis of Vzz; Cu3's d orbitals hold 9.82 electrons, and dxy + dx²−y² − (dxz + dyz)/2 − dz² is +0.02, with z along the axis of Vzz. These counts move charge from anions to cations, so they compare only between sites with like neighbours, and to about 0.03 electron. A positive imbalance makes Vzz more positive, but uneven p orbitals, which aren't counted, often outweigh it.", "At Sn, Te1, Te2 and Te3, a coarser mesh of k-points may change the gradient by up to a quarter, or by 0.04 × 10²¹ V/m² where it is small.", "Where the asymmetry is near 1, Vzz's sign and axis say little.", "The remaining notes are on the crystal's structure and ground state.", "Spin–orbit coupling takes the ground state's density of states at the Fermi level from 0.05 to 0.08 per eV per atom."]}, "run_times": {"this_property": ["r²SCAN+rVV10 single point with electric field gradients, 2 runs (24 atoms): 2.3 min (135 k-points) and 3.1 min (288 k-points) on 16 vCPUs (Intel Xeon).", "r²SCAN+rVV10 single point (24 atoms, 135 k-points): 67 s on 16 vCPUs (AMD EPYC).", "Together these used 1.8 vCPU-hours."]}}